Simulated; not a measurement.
{"formula": "LiTlNpCl6", "space_group": "P-31c", "property": "magnetic ground state among collinear orders", "method": {"name": "r²SCAN+rVV10", "program": "dft", "known_error": "On compounds of Ce, Yb and the actinides in our tests, it told rightly whether a magnet has a net moment or is an antiferromagnet in 29 of 41, and gave moments to 30 of 43 that have no magnetic order."}, "notes": ["The moments are spins alone, and a site's is that within a sphere whose radius is about 0.4 of its atom's shortest bond.", "The values with spin–orbit coupling rest on a further run, with no atom moved and the spins started along c. All the others leave it out. A small change in an actinide's spin doesn't show that the coupling matters little.", "A partly filled 5f shell has several states in r²SCAN, and a calculation can end in one that is up to 0.1 eV per atom above the lowest, with another gap and another ranking of the magnetic orders.", "The moments on neptunium are the spins alone, without the orbital moment, which opposes the spin and is usually as large or larger. The real moments on neptunium, and their order, may be quite different, or they may vanish.", "r²SCAN puts the filled 5f levels of neptunium too high and the empty ones too low, so the real gap may be much wider than r²SCAN's, as it was by 1.5 to 2 eV in our tests of three dioxides.", "With spin–orbit coupling a gap in r²SCAN+rVV10 is usually too narrow, so it needn't be nearer the real one than the gap without."], "caution": "Some of these results are doubtful; see the notes after them.", "structure": {"cell": {"a": 6.699, "c": 13.656}, "sites": [["Li", "2c", "1/3", "2/3", 0.25], ["Tl", "2b", 0, 0, 0], ["Np", "2d", "2/3", "1/3", 0.25], ["Cl", "12i", -0.0049, 0.3671, 0.6413]], "relaxed_in": "r²SCAN+rVV10", "starting_structure": "a calculated one from the Alexandria database"}, "values": {"magnetic_order": "ferromagnetic", "kind_of_order_is_decided_in_this_method": false, "net_moment_μB_per_formula_unit": 3.0, "magnetisation_T": 0.13, "site_moments_μB": {"Np": 2.86}, "with_spin_orbit": {"sizes_of_spin_moments_μB": {"Np": 2.72}, "net_spin_moment_μB_per_formula_unit": 2.87}, "without_it_on_the_same_k_points": {"sizes_of_spin_moments_μB": {"Np": 2.86}, "net_spin_moment_μB_per_formula_unit": 3.0}, "list_of_orders": [{"order": "parallel spins", "energy_meV_per_magnetic_atom": 0}, {"order": "spins opposed in none of the Np–Np pairs at 6.70 Å and half at 7.85 Å", "energy_meV_per_magnetic_atom": 0.1}, {"order": "spins opposed in none of the Np–Np pairs at 6.70 Å and all at 7.85 Å", "energy_meV_per_magnetic_atom": 0.1}, {"order": "spins opposed in 2/3 of the Np–Np pairs at 6.70 Å and 2/3 at 7.85 Å", "energy_meV_per_magnetic_atom": 0.4}]}, "ground_state": {"method": "r²SCAN+rVV10", "program": "dft", "energy_above_hull_meV_per_atom": 16}, "notes_on_the_results": {"notes": ["By their coarse meshes of k-points, the list's energies can be several meV off.", "The lowest orders that were compared lie within 1 meV per magnetic atom of each other, so in this method the crystal would order only below about 10 K, if at all, unless other pairs of spins couple more strongly.", "The magnetic order is undecided, since the lowest states are too close to rank with confidence. One of them has opposed spins and no net moment, and the values are for another.", "This is the lowest state found from seven collinear starts. The list's distances and energies, per Np, are from rougher runs with fewer k-points, on the structure relaxed from parallel spins. The gap depends on the order: in r²SCAN+rVV10 and on the same k-points, another state, with opposed spins and no net moment, has a gap that is 0.06 eV wider. The list leaves out further states, from +0.4 up."]}}